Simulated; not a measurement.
{"formula": "Sr2Ag2IrO6", "space_group": "C2/m", "property": "lattice thermal conductivity", "of": {"temperature_K": 300}, "method": {"name": "harmonic phonons by finite displacements in r²SCAN", "program": "Our DFT code for the forces and phonopy 4.13 for the interpolation, with our own scripts for the force constants and sums", "known_error": "In our tests of r²SCAN, 11 of 136 crystals with a measured structure had an imaginary mode, and in 7 crystals whose lowest mode was at 20i to 73i cm⁻¹, VASP's lay within 9 cm⁻¹ of it."}, "notes": ["The values leave out spin–orbit coupling.", "The remaining notes are on the crystal's structure and ground state.", "The magnetic orders were compared without spin–orbit coupling, which is strong on Ir, and can change which is lowest.", "r²SCAN can choose the wrong magnetic order, or give one to a crystal that really has none."], "caution": "Some of these results are doubtful; see the notes after them.", "values": {"conductivity_W_per_m_K": null}, "structure": {"cell": {"a": 6.068, "b": 10.602, "c": 6.169, "beta": 94.2}, "sites": [["Ag", "4g", 0, 0.1373, 0], ["Sr", "4h", 0, 0.335, 0.5], ["Ir", "2c", 0, 0, 0.5], ["O", "4i", 0.2745, 0, 0.6667], ["O", "8j", 0.1184, 0.1361, 0.3233]], "relaxed_in": "r²SCAN", "starting_structure": "a calculated one from the Alexandria database"}, "ground_state": {"method": "r²SCAN", "program": "our DFT code", "energy_above_hull_meV_per_atom": 102, "magnetic_order": "antiferromagnetic"}, "notes_on_the_results": {"notes": ["No conductivity was calculated, since the Boltzmann equation needs every phonon to be real.", "There are imaginary modes at 2 of the 6 wavevectors that were calculated. The lowest calculated mode is 36i cm⁻¹ at Γ. It has 65% of its kinetic energy on Sr and 26% on Ag. Sr moves furthest. So the crystal would distort at 0 K, unless zero-point motion prevents it. Heat can make such a structure stable, which harmonic phonons can't show.", "The remaining notes are on the crystal's structure and ground state.", "Without a U, the gap in r²SCAN of a compound with moments on an open d shell can be several times too narrow."]}, "run_times": {"this_property": ["Our DFT code, r²SCAN single point, 91 runs (spin-polarised): from 47 s (22 atoms, 144 k-points) to 5.8 min (44 atoms, 72 k-points) on 16 vCPUs, summing to 4.6 h.", "Our DFT code, PBEsol+U single point, 12 runs (22 atoms, spin-polarised): from 21 s (18 k-points, light settings) to 70 s (30 k-points) on 4 vCPUs (Intel Xeon), summing to 8.1 min.", "Our DFT code, PBEsol+U single point, 2 runs (22 atoms, spin-polarised): 26 s (144 k-points) and 28 s (108 k-points) on 16 vCPUs (Intel Xeon).", "Our DFT code, PBEsol+U search for the lowest filling of the orbitals, 2 runs (22 atoms, 9 k-points, spin-polarised, light settings): 18 to 21 s each on 4 vCPUs (Intel Xeon).", "Our DFT code, PBEsol+U relaxation (22 atoms, 45 k-points, spin-polarised, 6 steps): 27 s on 16 vCPUs (Intel Xeon).", "Our DFT code, PBEsol+U single point with band energies, 2 runs (22 atoms, 108 k-points, spin-polarised): 25 s (bands at 5 k-points) and 49 s (bands at 89 k-points) on 16 vCPUs (Intel Xeon).", "phonopy, phonon spectrum and thermal properties from given force constants (11 atoms): 3 s on 4 vCPUs (AMD EPYC).", "phonopy, phonon density of states from given force constants (11 atoms): 2 s on 4 vCPUs (AMD EPYC).", "Together these used 75 vCPU-hours."]}}